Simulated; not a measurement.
{"material": "amorphous SiO₂/largely crystalline HfO₂ with an oxide layer of 75% Ba and 25% Ag", "family": "dipole layers between amorphous silica and largely crystalline hafnia", "design": {"dopant": "Ba", "codopant": "Ag", "share": 25}, "added_cations_1e14_per_cm2": {"Ag": 1.81, "Ba": 5.44}, "method": "Learned potentials made this structure. NEP89 quenched the two films, and PET-MAD relaxed them, and then, with every mass set to 25 u, melted the middle of the stack at 5000 K, held it at 3200 K for 4.5 ps, cooled it to 1400 K in 9 ps and then to 100 K, and relaxed it. r²SCAN at 500 eV (PAW, Γ point, dipole correction) then relaxed it for up to 12 steps, towards 0.12 eV/Å. Atoms tagged 0 stayed where the potentials put them, and those tagged 2 moved as one body. The undoped stacks' and crystalline oxides' values were calculated beforehand in the DFT code, with the same PAW files. A threshold shift is the vacuum step of a blank, which is the same stack with a layer of HfO₂, less this stack's.", "check_against_measurements": "This method missed its check: for six elements, differences between mean shifts were 0.32 V off, where 0.25 was allowed and predicting no change gives 0.44. That supports a large change's direction, and not its size. The other quantities are unchecked. No measured shift was compared for Ag. No measured shift was compared for Ba.", "limits": "There is no silicon channel, gate metal or fixed charge, and the layer was put at the interface by hand. The potentials have no explicit long-range electrostatics. PET-MAD's energies favour large dipoles more than r²SCAN's do, so it probably exaggerates differences between layers. The slab's free faces can set its gap. The melt's height is fixed by an assumed volume for each oxide, which the added thickness mostly repeats.", "note": "This is one small glass. Its step scatters from glass to glass by 0.6 to 1.2 V, depending on the layer, so only the mean of many is a prediction. A state's shares are as the DFT code divides it among the atoms, and another division would give other shares.", "zero_of_the_shifts": "The blank only adds HfO₂ to HfO₂, which should shift nothing, yet its vacuum step lies 0.26 ± 0.05 V from that of the stack with no layer, for an unknown cause. So the zero of these shifts is unsure by about that much, and those from the blank were mostly more negative than the measured ones.", "threshold_shift_of_all_cells_V": {"mean": -1.365, "standard_error": 0.095, "cells": 126, "mean_from_the_stack_with_no_layer": -1.102}, "r2SCAN": {"vacuum_step_hafnia_less_silica_eV": 0.618, "slab_gap_eV": 2.964, "highest_filled_state_shares": {"O": 0.96, "Si": 0.0, "Hf": 0.04, "Ba": 0.0, "Ag": 0.0}, "lowest_empty_state_shares": {"O": 0.56, "Si": 0.09, "Hf": 0.0, "Ba": 0.05, "Ag": 0.29}, "threshold_shift_V": -2.476, "largest_force_left_eV_per_angstrom": 0.106, "dopants": {"Ag": {"effective_coordination_number": 4.59, "oxygen_bond_angstrom": 2.478, "share_of_its_oxygens_on_Si": 0.92, "share_of_its_oxygens_on_Hf": 0.17}, "Ba": {"effective_coordination_number": 4.86, "oxygen_bond_angstrom": 2.638, "share_of_its_oxygens_on_Si": 0.48, "share_of_its_oxygens_on_Hf": 0.56}}, "Si_O_Si_bridges": 43, "oxygens_on_one_Si": 10, "O_O_bonds": 0}, "structure_from_the_learned_potentials": {"cell_angstrom": [10.5, 10.5, 30.0], "elements": "O O Si O Si O O O O O Si Si O O O O O O O Si O O Si O O O O O Si O O O O Si O Si O Si O O Si O O O Si O O O Si O Si Si Si Si Si O O O O O O O O O Si Si Si Si O Si O Si Hf O O O Hf Hf O O O O O O Hf Hf O O O O O O O O O O O O O O O Hf Hf O O Hf Hf O O Hf Hf O O O Hf O O Hf Hf Hf O Hf O O O O O Hf O O Hf Hf O Hf O O O O Hf Hf O O Hf Hf O O Ba O Ba Ba O O Ag Ba Ag Ba O O Ba", "tags": "000100110111100000111011001101010000010101100100101111111100111110000000112212212121222121111221222222112111122221221122112121122211211112121112111111111111111", "positions_angstrom": [[3.497, 2.172, 6.502], [4.709, 10.22, 8.829], [0.591, 2.062, 8.864], [7.45, 2.578, 9.521], [2.102, 1.363, 6.512], [1.678, 7.81, 5.404], [0.887, 2.155, 10.444], [2.906, 3.566, 11.389], [9.574, 1.588, 8.52], [8.725, 0.633, 10.753], [6.871, 4.0, 9.984], [9.029, 5.515, 11.864], [5.533, 3.798, 10.879], [1.025, 2.388, 5.847], [9.637, 4.157, 6.595], [4.038, 8.484, 6.056], [7.383, 0.137, 8.471], [5.687, 0.768, 6.662], [6.658, 8.933, 12.194], [4.243, 4.571, 11.465], [9.974, 6.216, 10.637], [10.448, 8.305, 9.137], [4.646, 0.992, 9.826], [7.939, 4.705, 10.958], [1.365, 6.654, 7.785], [8.922, 6.267, 8.216], [8.136, 8.003, 10.216], [2.26, 7.754, 10.073], [2.509, 8.99, 6.162], [9.195, 9.304, 12.427], [2.26, 10.498, 5.637], [3.23, 1.06, 10.62], [4.19, 7.248, 8.433], [8.236, 1.189, 9.339], [9.948, 6.637, 5.869], [6.011, 10.142, 7.803], [7.526, 5.428, 6.175], [3.858, 7.263, 10.039], [5.747, 3.474, 6.577], [4.509, 8.1, 11.176], [4.978, 2.168, 7.116], [8.222, 6.806, 12.524], [1.9, 1.644, 12.857], [4.911, 2.234, 8.76], [9.001, 5.64, 6.724], [9.932, 4.788, 12.897], [5.216, 6.1, 6.537], [1.629, 1.094, 8.06], [0.69, 1.442, 14.069], [0.963, 3.523, 8.224], [8.069, 8.258, 11.838], [9.325, 7.193, 9.478], [6.029, 10.45, 12.37], [2.231, 2.102, 11.363], [6.918, 7.636, 16.843], [3.758, 5.649, 10.334], [4.322, 5.103, 12.94], [0.63, 2.734, 14.988], [6.573, 4.87, 8.63], [2.074, 9.091, 7.715], [7.363, 0.719, 13.001], [5.768, 0.744, 10.959], [9.855, 1.364, 13.088], [0.942, 0.004, 14.694], [8.835, 0.417, 12.347], [6.244, 4.941, 7.023], [4.938, 7.596, 7.065], [1.471, 7.997, 8.71], [6.199, 8.6, 7.337], [1.042, 6.544, 6.186], [1.518, 5.007, 5.902], [0.704, 3.779, 6.622], [9.821, 9.025, 20.423], [4.969, 2.79, 19.835], [6.359, 6.549, 22.781], [9.859, 4.026, 22.591], [6.347, 4.059, 20.511], [8.109, 5.433, 23.073], [8.104, 9.313, 24.527], [1.847, 7.492, 17.565], [6.359, 4.024, 22.589], [8.041, 7.891, 20.647], [2.858, 6.548, 22.782], [2.709, 2.383, 18.981], [4.608, 5.434, 23.073], [1.107, 0.186, 23.059], [8.112, 6.874, 24.593], [7.978, 2.718, 20.291], [9.858, 1.305, 22.773], [1.029, 10.424, 20.965], [2.471, 7.639, 14.613], [10.053, 2.424, 18.834], [4.57, 5.033, 21.019], [4.606, 9.314, 24.53], [4.608, 6.873, 24.596], [1.075, 5.189, 20.913], [6.356, 9.277, 22.577], [4.606, 4.06, 24.542], [9.858, 6.551, 22.771], [4.606, 1.618, 24.587], [9.859, 9.28, 22.575], [6.359, 8.023, 24.163], [3.304, 7.124, 16.253], [8.2, 10.415, 20.841], [2.858, 9.274, 22.576], [8.138, 6.444, 19.136], [9.861, 3.8, 20.448], [1.074, 2.679, 20.851], [7.876, 1.847, 17.2], [1.107, 5.434, 23.072], [9.859, 8.021, 24.158], [1.109, 4.06, 24.544], [1.108, 1.617, 24.589], [9.84, 7.663, 18.844], [2.858, 8.023, 24.164], [2.857, 1.3, 22.771], [1.292, 7.916, 20.463], [4.406, 1.07, 18.942], [9.858, 2.767, 24.171], [6.358, 2.766, 24.169], [2.686, 5.178, 18.895], [1.114, 1.238, 19.439], [8.107, 4.06, 24.545], [9.898, 5.128, 18.858], [2.856, 4.024, 22.588], [4.57, 0.006, 20.926], [7.65, 8.832, 16.057], [4.606, 0.184, 23.057], [1.103, 6.872, 24.593], [6.358, 1.301, 22.775], [8.246, 1.18, 19.007], [2.864, 3.935, 20.407], [8.108, 1.618, 24.591], [2.995, 9.061, 20.508], [9.935, 10.382, 18.83], [8.208, 5.206, 20.936], [4.619, 8.055, 20.162], [1.107, 9.312, 24.529], [1.081, 6.417, 19.135], [8.108, 0.187, 23.058], [6.621, 5.073, 18.867], [6.351, 0.156, 18.949], [6.352, 9.091, 20.313], [2.858, 2.766, 24.167], [2.722, 10.303, 18.922], [5.369, 7.376, 16.304], [10.299, 8.927, 16.451], [3.113, 5.272, 15.967], [4.82, 4.089, 17.255], [2.588, 9.337, 12.821], [4.664, 1.556, 17.11], [4.839, 10.439, 13.391], [1.364, 5.081, 10.029], [6.323, 0.423, 15.694], [5.277, 7.109, 13.209], [9.33, 3.776, 16.57], [6.82, 7.985, 18.476], [7.946, 6.352, 16.942], [1.815, 4.868, 13.891]]}, "structure_after_r2SCAN": {"cell_angstrom": [10.5, 10.5, 30.0], "elements": "O O Si O Si O O O O O Si Si O O O O O O O Si O O Si O O O O O Si O O O O Si O Si O Si O O Si O O O Si O O O Si O Si Si Si Si Si O O O O O O O O O Si Si Si Si O Si O Si Hf O O O Hf Hf O O O O O O Hf Hf O O O O O O O O O O O O O O O Hf Hf O O Hf Hf O O Hf Hf O O O Hf O O Hf Hf Hf O Hf O O O O O Hf O O Hf Hf O Hf O O O O Hf Hf O O Hf Hf O O Ba O Ba Ba O O Ag Ba Ag Ba O O Ba", "tags": "000100110111100000111011001101010000010101100100101111111100111110000000112212212121222121111221222222112111122221221122112121122211211112121112111111111111111", "positions_angstrom": [[3.497, 2.172, 6.502], [4.709, 10.22, 8.829], [0.591, 2.062, 8.864], [7.447, 2.575, 9.495], [2.102, 1.363, 6.512], [1.678, 7.81, 5.404], [0.897, 2.137, 10.44], [2.928, 3.498, 11.4], [9.574, 1.588, 8.52], [8.732, 0.636, 10.75], [6.881, 3.994, 9.977], [9.062, 5.491, 11.837], [5.542, 3.781, 10.856], [1.025, 2.388, 5.847], [9.637, 4.157, 6.595], [4.038, 8.484, 6.056], [7.383, 0.137, 8.471], [5.687, 0.768, 6.662], [6.651, 8.904, 12.18], [4.24, 4.541, 11.43], [9.98, 6.22, 10.615], [10.448, 8.305, 9.137], [4.662, 0.988, 9.827], [7.964, 4.686, 10.935], [1.365, 6.654, 7.785], [8.922, 6.267, 8.216], [8.109, 7.968, 10.205], [2.267, 7.74, 10.066], [2.509, 8.99, 6.162], [9.189, 9.257, 12.384], [2.26, 10.498, 5.637], [3.235, 1.016, 10.59], [4.19, 7.248, 8.433], [8.236, 1.189, 9.339], [9.948, 6.637, 5.869], [6.011, 10.142, 7.803], [7.526, 5.428, 6.175], [3.851, 7.199, 10.036], [5.747, 3.474, 6.577], [4.538, 7.964, 11.198], [4.978, 2.168, 7.116], [8.243, 6.761, 12.516], [1.92, 1.528, 12.825], [4.911, 2.234, 8.76], [9.001, 5.64, 6.724], [10.037, 4.747, 12.79], [5.216, 6.1, 6.537], [1.629, 1.094, 8.06], [0.742, 1.307, 14.056], [0.963, 3.523, 8.224], [8.049, 8.21, 11.832], [9.321, 7.195, 9.475], [6.037, 10.422, 12.369], [2.244, 2.04, 11.356], [7.132, 7.385, 16.789], [3.712, 5.575, 10.269], [4.336, 5.098, 12.885], [0.725, 2.597, 14.973], [6.573, 4.87, 8.63], [2.074, 9.091, 7.715], [7.377, 0.681, 12.995], [5.782, 0.731, 10.957], [9.887, 1.273, 13.099], [0.995, -0.14, 14.65], [8.844, 0.369, 12.339], [6.244, 4.941, 7.023], [4.938, 7.596, 7.065], [1.471, 7.997, 8.71], [6.199, 8.6, 7.337], [1.042, 6.544, 6.186], [1.518, 5.007, 5.902], [0.704, 3.779, 6.622], [10.011, 8.77, 20.386], [5.249, 2.514, 19.713], [6.557, 6.28, 22.731], [10.057, 3.757, 22.541], [6.552, 3.797, 20.456], [8.306, 5.165, 23.023], [8.302, 9.044, 24.476], [1.996, 7.221, 17.483], [6.556, 3.756, 22.539], [8.216, 7.636, 20.599], [3.056, 6.28, 22.732], [2.93, 2.13, 18.985], [4.806, 5.166, 23.023], [1.305, -0.083, 23.008], [8.309, 6.605, 24.543], [8.185, 2.458, 20.257], [10.055, 1.037, 22.723], [1.224, 10.154, 20.911], [2.774, 7.479, 14.571], [10.24, 2.165, 18.796], [4.766, 4.748, 20.952], [4.804, 9.045, 24.48], [4.806, 6.604, 24.546], [1.271, 4.925, 20.851], [6.553, 9.008, 22.527], [4.804, 3.791, 24.492], [10.056, 6.283, 22.721], [4.804, 1.349, 24.537], [10.056, 9.011, 22.525], [6.557, 7.755, 24.113], [3.516, 6.904, 16.241], [8.4, 10.158, 20.788], [3.056, 9.006, 22.526], [8.33, 6.187, 19.102], [10.052, 3.536, 20.407], [1.258, 2.411, 20.816], [8.054, 1.562, 17.16], [1.305, 5.165, 23.022], [10.056, 7.753, 24.108], [1.307, 3.791, 24.494], [1.305, 1.349, 24.539], [10.026, 7.406, 18.814], [3.056, 7.754, 24.114], [3.055, 1.032, 22.721], [1.499, 7.646, 20.395], [4.606, 0.796, 18.905], [10.056, 2.499, 24.121], [6.555, 2.498, 24.119], [2.873, 4.925, 18.832], [1.315, 0.99, 19.408], [8.304, 3.791, 24.495], [10.086, 4.873, 18.808], [3.054, 3.756, 22.538], [4.765, -0.26, 20.866], [7.852, 8.588, 16.003], [4.804, -0.084, 23.007], [1.301, 6.604, 24.543], [6.555, 1.032, 22.725], [8.439, 0.916, 18.983], [3.042, 3.7, 20.37], [8.305, 1.349, 24.541], [3.18, 8.804, 20.464], [10.125, 10.12, 18.785], [8.404, 4.956, 20.878], [4.802, 7.79, 20.107], [1.304, 9.044, 24.479], [1.263, 6.152, 19.085], [8.305, -0.081, 23.008], [6.845, 4.786, 18.784], [6.55, -0.117, 18.897], [6.529, 8.827, 20.269], [3.056, 2.498, 24.117], [2.908, 10.045, 18.872], [5.584, 7.141, 16.222], [10.452, 8.711, 16.486], [3.323, 5.071, 15.899], [4.95, 3.796, 17.257], [2.624, 9.228, 12.831], [4.8, 1.265, 17.055], [4.842, 10.399, 13.379], [1.345, 5.033, 10.152], [6.477, 0.158, 15.706], [5.213, 7.118, 13.436], [9.408, 3.563, 16.605], [7.004, 7.717, 18.415], [8.163, 6.109, 16.878], [1.907, 4.713, 13.925]]}, "run_times": ["melt and quench of 2 cells with the learned potential PET-MAD, 64 runs (159 atoms): 2,078 to 5,082 s each on 4 vCPUs (AMD EPYC, Intel Xeon).", "r²SCAN relaxation, 126 runs (159 atoms): 127 to 819 s each on 16 vCPUs (AMD EPYC, Intel Xeon).", "HSE06 single point, 4 runs (159 atoms): 568 to 1,014 s each on 16 vCPUs (AMD EPYC, Intel Xeon)."]}